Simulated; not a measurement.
{"formula": "PdCr2Te4", "space_group": "Fd-3m", "property": "vacancy", "of": {"defect": "Te vacancy", "charge": 0}, "method": {"name": "r²SCAN+rVV10 supercell, relaxed in a fixed cell", "program": "dft", "known_error": "In 25 pure metals the vacancy's energy was 0.3 eV from the measured one on average and up to 1.1 eV off; no alloy or metallic compound was checked, and of magnetic compounds only two oxides, whose O vacancies were 0.3 and 0.9 eV too high."}, "notes": ["It is in a ferromagnetic supercell of 56 atoms that repeats every 11.2 Å.", "In the compound the chemical potential of Te is at most its element's, and wherever it is lower, the vacancy costs less by as much.", "The values leave out spin–orbit coupling.", "The remaining notes are on the crystal's structure and ground state.", "r²SCAN+rVV10 can give a metal moments that are too large, or that the real one lacks, and can choose the wrong order."], "structure": {"origin_choice": 2, "cell": {"a": 11.232}, "sites": [["Pd", "8a", 0.125, 0.125, 0.125], ["Cr", "16d", 0.5, 0.5, 0.5], ["Te", "32e", 0.2587, 0.2587, 0.2587]], "relaxed_in": "r²SCAN+rVV10", "starting_structure": "a calculated one from the Alexandria database"}, "values": {"formation_energy_with_its_atom_put_in_its_element_eV": 2.67, "the_same_with_no_atom_moved_eV": 2.74, "element_as": "trigonal Te (space group P3_121)", "change_of_net_moment_muB": 0.9}, "ground_state": {"method": "r²SCAN+rVV10", "program": "dft", "energy_above_hull_meV_per_atom": 57, "magnetic_order": "ferromagnetic"}, "notes_on_the_results": {"notes": ["Relaxing moves the nearest atoms: 1 Pd by 0.11 Å outwards; 3 Cr by 0.10 Å outwards.", "A learned potential (PET-OMat) gave DFT its first guess, and found no other low minimum by pushing the atoms around this vacancy.", "The remaining notes are on the crystal's structure and ground state.", "The crystal's relaxation began in space group I4_1/amd with 14 atoms in the primitive cell, and ended within 0.03 Å of the higher symmetry of space group Fd-3m."]}, "run_times": {"this_property": ["The learned potential PET-OMat, relaxations of a supercell with a vacancy (55 atoms, 1 defect position): 43 s on 16 vCPUs (AMD EPYC).", "r²SCAN+rVV10 relaxation in a fixed cell, 2 runs (3×3×3 k-mesh, spin-polarised, 4 steps): 2.3 min (56 atoms) and 3.8 min (55 atoms) on 16 vCPUs (AMD EPYC).", "r²SCAN+rVV10 single point, 4 runs (spin-polarised): from 8 s (14 atoms, 108 k-points) to 6.0 min (55 atoms, 5×5×5 k-mesh) on 16 vCPUs, summing to 9.4 min.", "Together these used 4.3 vCPU-hours.", "Its runs, timed or not, include those on the perfect crystal, but not any shared ones behind its element's energy."]}}